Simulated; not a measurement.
{"formula": "Ba2Pt2In", "space_group": "Immm", "property": "optical response and colour of a metal", "method": {"name": "r²SCAN", "program": "dft", "known_error": "In our tests on 21 metals, its reflectance near 633 nm missed the measured one by 4 percentage points in the median, but by 19 to 28 in copper, TiN and AuAl₂, and in an earlier test by 38 in VN."}, "notes": ["The spectrum is that of independent particles, without local fields or spin–orbit coupling. The free electrons' damping isn't calculated, but taken as 0.1 eV. The transitions between bands are smeared by 0.1 eV, and their lifetimes, which would smooth peaks and dips, are left out.", "A reflectance is a flat surface's at normal incidence, and the colour is that of its mirror reflection in daylight. They and ε are means over polarisations. The film is free-standing and has that mean ε, and the sunlight is AM1.5G. The sphere is far smaller than the wavelength, and a value for a range is a mean over photon energy. The dip is the lowest clear local minimum from 390 to 750 nm, and its place is only rough.", "These are the figures of the magnetic order that is given, and can change much with that order. The plasma energy and colour can be far off if the moments are false.", "The lowest plasmon is taken as the first energy at which ε₁ rises through zero with an ε₂ under 2, or under 5 if that zero is sharp. The strongest peak of energy loss can lie far higher. Over 8 eV ε₁ often grazes zero, so the plasmon can be many eV wide, and another zero could have counted. Its energy hasn't been tested against measurement."], "caution": "The crystal's structure or ground state is in some doubt; see the notes after the results.", "values": {"unscreened_plasma_energy_of_free_electrons_eV": 3.65, "least_unscreened_plasma_energy_over_polarisations_eV": 2.03, "polarisation_of_plasmon_and_onset": "along a", "lowest_plasmon_eV": 10.12, "interband_onset_eV": null, "reflectance_percent": {"450 nm": 40, "550 nm": 49, "633 nm": 50, "650 nm": 51}, "permittivity_at_633_nm": {"ε1": -1.4, "ε2": 13}, "dip_in_reflectance": {"wavelength_nm": 400, "reflectance_percent": 39}, "interband_ε2": {"0.5 eV": 54, "0.75 eV": 30, "1 eV": 20, "1.25 eV": 17, "1.5 eV": 17, "2 eV": 13, "3 eV": 7.6, "5 eV": 5.6}, "plasmonic_quality_−ε1/ε2_at_633_nm": 0.11, "colour_CIELAB": {"L*": 75, "a*": -1, "b*": 9, "C*": 9}, "sunlight_absorbed_by_an_opaque_piece_percent": 47, "daylight_through_a_10_nm_film_percent": 35, "width_of_hyperbolic_range_eV": 0.0, "absorption_of_a_small_sphere_in_water_um2_per_um3": {"400 to 700 nm": 21, "700 to 1350 nm": 7.2}, "mean_interband_ε2_from_800_to_2500_nm": 25}, "structure": {"cell": {"a": 4.594, "b": 6.022, "c": 10.034}, "sites": [["Ba", "4i", 0, 0, 0.3024], ["Pt", "4g", 0, 0.2662, 0], ["In", "2b", 0, 0.5, 0.5]], "relaxed_in": "r²SCAN", "starting_structure": "a calculated one from the Alexandria database"}, "ground_state": {"method": "r²SCAN", "program": "dft", "energy_above_hull_meV_per_atom": 63, "magnetic_order": "ferromagnetic", "kind_of_order_is_decided_in_this_method": false}, "notes_on_the_results": {"notes": ["The free electrons' plasma energy is 3.65 eV (4.7 along a, 3.7 along b and 2.0 along c). The plasmon is given for light polarised along a, where the crystal conducts best. That polarisation's ε₁ first rises through zero at 2.73 eV, but with an ε₂ of 7.7 that is too damped to count as a plasmon. The lowest zero that is sharp, or has little loss, is the plasmon at 10.12 eV.", "Up to 8 eV, the mean ε₂ of the transitions between bands has a local peak of 3.9 at 7.0 eV. For light polarised along a, the ε₂ of the transitions between bands is already over 1 at 0.3 eV, the lowest energy that is looked at, so no onset is given. A clear window, in which it stays under 1 just above the plasmon, is looked for only where the plasmon lies under 5 eV.", "At 633 nm, by axis, ε is −6.9 + 11i along a, −3.2 + 18i along b and 5.7 + 9.8i along c. Depending on the polarisation, it reflects 60% along a, 56% along b and 36% along c, a contrast of 24 points.", "The absorption of a small sphere of it in water has no strong, clear peak between 0.5 and 5 eV, but rises to 82 μm² per μm³ by 5 eV. The sphere's plasmon needs ε₁ near −3.5 and a small ε₂.", "From 1.00 eV to 4.62 eV, ε₁ is negative for one polarisation and positive for another, and that is the widest of several such stretches. But to count as hyperbolic it has to be larger in size than ε₂ in both, and no such range is 0.05 eV wide. Within that stretch it comes nearest at 3.56 eV, where ε is 0.13 + 8.7i along a, −4.0 + 6.1i along b and 7.6 + 7.8i along c.", "The remaining notes are on the crystal's structure and ground state.", "Another structure of this formula, one built by analogy with a form of Sr₂Pt₂In, in space group C2/c, lies 57 meV per atom below the crystal.", "The magnetic order is undecided, since the lowest states are too close to rank with confidence. DFT often gives a metal weak moments that the real one lacks, so this one's may not be real."]}, "run_times": {"this_property": ["r²SCAN single point with independent-particle optics (5 atoms, 768 k-points, 384-point k-mesh for the optics, 95 bands, k·p interpolation between the k-points, spin-polarised): 72 s on 4 vCPUs (AMD EPYC)."]}}